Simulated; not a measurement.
{"formula": "K2PdBr2Cl2", "space_group": "Pmm2", "property": "effective masses", "method": {"name": "r²SCAN+rVV10 without spin–orbit coupling or phonons, as the bare bands' conductivity masses, averaged over each edge's carriers at 300 K", "program": "The DFT code and BoltzTraP2 26.3.1"}, "notes": ["A carrier's mass is the harmonic mean over directions.", "The distance to the next band is the least at one k-point, among the states within 0.1 eV of the edge.", "Coordinates of k are in the reciprocal axes of the conventional cell.", "The remaining notes are on the crystal's structure and ground state.", "In our tests on compounds of Rh, Ir, Pd, Pt or Au with oxygen or a halogen, the gap in r²SCAN+rVV10 was typically 30 to 50% narrower than HSE06's, which may itself be too wide."], "caution": "Some of these results are doubtful; see the notes after them.", "structure": {"cell": {"a": 4.103, "b": 7.192, "c": 7.176}, "sites": [["K", "1a", 0, 0, 0], ["K", "1b", 0, 0.5, 0.4576], ["Pd", "1c", 0.5, 0, 0.4808], ["Br", "2h", 0.5, 0.2397, 0.7205], ["Cl", "2h", 0.5, 0.2297, 0.2505]], "relaxed_in": "r²SCAN+rVV10", "starting_structure": "a calculated one from the Open Quantum Materials Database"}, "values": {"electron_mass_mₑ": 0.9, "electron_masses_by_direction_mₑ": {"along b": 0.61, "along c": 0.64, "along a": 6.7}, "electron_density_of_states_mass_mₑ": 1.3, "effective_density_of_conduction_states_at_300_K_per_cm3": 3.7e+19, "conduction_bottom_at": "zone-boundary point k = (0, 0.5, 0.5)", "distance_to_the_next_conduction_band_eV": 4.45, "hole_mass_mₑ": 4.2, "hole_masses_by_direction_mₑ": {"along a": 1.6, "along c": 16, "along b": 24}, "hole_density_of_states_mass_mₑ": 6.7, "effective_density_of_valence_states_at_300_K_per_cm3": 4.3e+20, "valence_top_at": "zone-boundary point k = (0, 0, 0.5)", "distance_to_the_next_valence_band_eV": 0.0}, "ground_state": {"method": "r²SCAN+rVV10", "program": "dft", "energy_above_hull_meV_per_atom": 1, "magnetic_order": "none"}, "notes_on_the_results": {"notes": ["The gap of these bands, 1.45 eV, is well under HSE06's with spin–orbit coupling, 2.58, so their edges may be other states than the real ones, or have other shapes."], "on_the_method": {"known_error": "We have no test on bands as narrow as its holes', whose masses depend strongly on the functional, and whose real carriers often hop as small polarons."}}, "run_times": {"this_property": ["r²SCAN+rVV10 single point with band energies (7 atoms, 54 k-points, bands at 52 k-points): 18 s on 4 vCPUs (Intel Xeon).", "r²SCAN+rVV10 single point with band energies, 4 runs (7 atoms, 54 k-points): from 11 s (bands at 250 k-points) to 25 s (bands at 320 k-points) on 16 vCPUs (Intel Xeon), summing to 75 s.", "BoltzTraP2, band interpolation and Boltzmann transport (7 atoms, 5 bands, 547 irreducible k-points): 5 s on 4 vCPUs (AMD EPYC).", "Together these used 22 vCPU-minutes."]}}